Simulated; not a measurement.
{"formula": "EuAu", "space_group": "Pnma", "property": "magnetic moments under pressure", "method": {"name": "r²SCAN, from cells of slightly less and more volume with the shape and atoms relaxed, at 0 K", "program": "dft", "known_error": "In our tests of r²SCAN on three strongly magnetic metals, the net moment's fall with pressure was within 12% of the measured one in two of them, but three times too small in YFe₂, and in 29 crystals whose d ln m/d ln V was 1 or more, another meta-GGA found no magnetic order in half, and typically differed by a factor of two in the rest."}, "notes": ["The values leave out spin–orbit coupling.", "The remaining notes are on the crystal's structure and ground state.", "r²SCAN puts Eu's filled 4f levels too high, which narrows the gap of a compound of divalent Eu or closes it, and its volume can be 5% too small.", "r²SCAN can choose the wrong magnetic order in a metal."], "caution": "The crystal's structure or ground state is in some doubt; see the notes after the results.", "structure": {"cell": {"a": 7.697, "b": 4.707, "c": 5.986}, "sites": [["Eu", "4c", 0.1826, 0.25, 0.1392], ["Au", "4c", 0.0402, 0.25, 0.6433]], "relaxed_in": "r²SCAN", "starting_structure": "a calculated one from the Materials Project"}, "values": {"log_moment_slope_with_log_volume": 0.03, "hydrostatic_bulk_modulus_GPa": 51.2}, "ground_state": {"method": "r²SCAN", "program": "dft", "energy_above_hull_meV_per_atom": 0, "magnetic_order": "ferromagnetic"}, "notes_on_the_results": {"notes": ["With 2% less and more volume (steps of 0.02 in ln V), and the shape and atoms relaxed, in the same magnetic order, the pressure changes by +1.07 and −0.98 GPa, which is a bulk modulus of 51.2 GPa. Each 1% of volume changes a by 0.48%, b by 0.17% and c by 0.35%.", "The integral of the spin density's size, which is 3.65 μB per atom, changes by −0.06% when squeezed and by +0.05% when stretched, so d ln m/d ln V is 0.03. The net moment changes by −0.005 and +0.004 μB per formula unit.", "The remaining notes are on the crystal's structure and ground state.", "Spin–orbit coupling takes the ground state's density of states at the Fermi level from 0.70 to 1.00 per eV per atom. So large a change may come from a sharp peak, and is then unreliable."]}, "run_times": {"this_property": ["r²SCAN relaxation in a fixed cell, 6 runs (8 atoms, 400 k-points, spin-polarised): from 20 s (1 step) to 43 s (3 steps) on 16 vCPUs (AMD EPYC), summing to 3.1 min."]}}